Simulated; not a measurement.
{"formula": "K3NpSb3Se8", "space_group": "R-3m", "property": "electric field gradients and quadrupole couplings", "method": {"name": "r²SCAN+rVV10", "program": "dft", "known_error": "In our tests on 74 crystals, none a known magnet or with a U, 83 quadrupole couplings lay typically 10% from the measured ones, but small ones can be far off, and in four salts with nearly degenerate d orbitals Fe's Mössbauer splittings were mostly 1.6 to 3 times too large."}, "notes": ["The gradients are for atoms at rest. Vzz is the tensor's principal value of largest size. A coupling is the size of eQVzz/h, for the isotope's tabulated quadrupole moment Q (Stone, IAEA, INDC(NDS)-0833, 2021). A site's number counts its element's sites in the structure's order.", "Spin–orbit coupling is left out, which can move the gradients at and beside Np and Sb. In our tests it moved some heavy elements' by next to nothing, and Bi's in Bi₂Se₃ by over half.", "The gradients are those of the magnetic state, whose order, uneven filling of the orbitals or slight distortion can give a site a gradient or an asymmetry that the structure's symmetry forbids. Where it makes a site's atoms differ, the largest is given. An NQR line leaves out the hyperfine field of that order, which would split it.", "The remaining notes are on the crystal's structure and ground state.", "A partly filled 5f shell has several states in r²SCAN, and a calculation can end in one that is up to 0.1 eV per atom above the lowest, with another gap and another ranking of the magnetic orders.", "The ground state's moments on neptunium are the spins alone, without the orbital moments that spin–orbit coupling brings. The real moments on neptunium, and their order, may be quite different, or they may vanish.", "r²SCAN puts the filled 5f levels of neptunium too high and the empty ones too low, so the real gap may be much wider than r²SCAN's.", "The ground state leaves out spin–orbit coupling, which may narrow its gap.", "r²SCAN+rVV10 can choose the wrong magnetic order, or give one to a crystal that really has none."], "caution": "Some of these results are doubtful; see the notes after them.", "values": {"sites": {"K": {"Vzz_1e21_V_per_m2": -1.45, "asymmetry": 0.35, "isotope": "39K", "quadrupole_coupling_size_MHz": 2.11, "highest_NQR_line_MHz": 1.08}, "Np": {"Vzz_1e21_V_per_m2": null}, "Sb": {"Vzz_1e21_V_per_m2": 2.61, "asymmetry": 0.99, "isotope": "121Sb", "quadrupole_coupling_size_MHz": 34.2, "highest_NQR_line_MHz": 9.07}, "Se1": {"Vzz_1e21_V_per_m2": -1.95, "asymmetry": 0.0}, "Se2": {"Vzz_1e21_V_per_m2": -15.6, "asymmetry": 0.06}}}, "structure": {"cell": {"a": 8.308, "c": 23.092}, "sites": [["K", "9d", 0.5, 0, 0.5], ["Np", "3a", 0, 0, 0], ["Sb", "9e", 0.5, 0, 0], ["Se", "6c", 0, 0, 0.2633], ["Se", "18h", 0.164, 0.836, 0.0678]], "relaxed_in": "r²SCAN+rVV10", "starting_structure": "a calculated one from the Alexandria database"}, "ground_state": {"method": "r²SCAN+rVV10", "program": "dft", "energy_above_hull_meV_per_atom": null, "magnetic_order": "antiferromagnetic"}, "notes_on_the_results": {"notes": ["In 10²¹ V/m², Vzz comes out as +11.8 (asymmetry 0.00) at Np. That isn't given as a value, since the f shell may be partly filled, and this calculation can't be relied on for which of its orbitals are filled.", "By Löwdin's projections, Sb's p orbital along the axis of Vzz holds 0.76 electrons, and the two across it 0.79 each on average. These counts move charge from anions to cations, so they compare only between sites with like neighbours, and to about 0.03 electron. In our tests an imbalance of under 0.2 electron followed the gradient poorly.", "Where the asymmetry is near 1, Vzz's sign and axis say little.", "The remaining notes are on the crystal's structure and ground state.", "The spins lie 8.3 Å or more apart and hardly couple, so they would be paramagnetic at all but the lowest temperatures.", "The f electrons can settle in several states here, and a plain start needn't reach the lowest. So after a first relaxation and search of the magnetic orders, the DFT code searched for it, on coarse settings and with no symmetry imposed. The r²SCAN+rVV10 structure and order were then found again, starting from that search's orbitals. A lower state may still exist, as in a larger cell. The crystal isn't compared with competing phases, since their orbitals weren't searched in that way. The ground state wasn't run with spin–orbit coupling, since such a run can't be started from chosen orbitals here."]}, "run_times": {"this_property": ["r²SCAN+rVV10 single point with electric field gradients (30 atoms, 54 k-points, spin-polarised): 6.5 min on 16 vCPUs (Intel Xeon).", "r²SCAN+rVV10 single point (30 atoms, 54 k-points, spin-polarised): 15 min on 16 vCPUs (Intel Xeon).", "Together these used 5.9 vCPU-hours."]}}